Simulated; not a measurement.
{"formula": "C18H15NO6", "space_group": "P-1", "property": "Bader charges", "method": {"name": "r²SCAN+rVV10, with Bader's analysis of the density", "program": "our DFT code", "known_error": "In our tests on over 100 crystals, our DFT code's and VASP's mean charges of an element differed by 0.01 e in the median, and by about 0.3 e at most, in perchlorates, where our DFT code's match a calculation with all the electrons."}, "notes": ["Sites are numbered by element in the order of the structure's list, and are given only where an element's atoms differ by 0.05 e or more.", "A Bader charge is not an oxidation state: in a salt it's usually smaller, and in an alloy it also counts how the atoms share the space.", "Our own script averages the atoms' charges, and gives any maximum of the density on a bond between two like atoms of a non-metal or metalloid to those atoms.", "The remaining notes are on the crystal's structure and ground state.", "In a crystal of molecules, the gap in r²SCAN+rVV10 was typically 35 to 45% narrower than by G₀W₀ in our tests."], "structure": {"cell": {"a": 8.084, "b": 8.419, "c": 12.417, "alpha": 90.38, "beta": 77, "gamma": 62.9}, "sites": [["C", "2i", 0.022, 0.2775, 0.4601], ["C", "2i", 0.0655, 0.3427, 0.3607], ["C", "2i", 0.0914, 0.9287, 0.2377], ["C", "2i", 0.1065, 0.3112, 0.9056], ["C", "2i", 0.1161, 0.1459, 0.633], ["C", "2i", 0.1342, 0.7303, 0.9673], ["C", "2i", 0.1494, 0.2227, 0.528], ["C", "2i", 0.2364, 0.3521, 0.3278], ["C", "2i", 0.3009, 0.8654, 0.2003], ["C", "2i", 0.3196, 0.2342, 0.497], ["C", "2i", 0.3158, 0.2453, 0.8679], ["C", "2i", 0.3601, 0.2976, 0.3974], ["C", "2i", 0.3995, 0.9293, 0.0989], ["C", "2i", 0.416, 0.3085, 0.7684], ["C", "2i", 0.4261, 0.8908, 0.2715], ["C", "2i", 0.4419, 0.2692, 0.9417], ["C", "2i", 0.4602, 0.666, 0.1592], ["C", "2i", 0.4761, 0.0452, 0.8296], ["H", "2i", 0.0093, 0.0749, 0.2593], ["H", "2i", 0.0332, 0.6134, 0.6922], ["H", "2i", 0.0358, 0.8899, 0.1756], ["H", "2i", 0.1099, 0.7322, 0.5159], ["H", "2i", 0.1458, 0.8465, 0.9367], ["H", "2i", 0.1735, 0.6299, 0.8975], ["H", "2i", 0.2259, 0.6717, 0.0236], ["H", "2i", 0.2717, 0.4017, 0.2504], ["H", "2i", 0.322, 0.0243, 0.047], ["H", "2i", 0.3417, 0.4043, 0.7156], ["H", "2i", 0.3717, 0.9553, 0.357], ["H", "2i", 0.3824, 0.3339, 0.0275], ["H", "2i", 0.419, 0.1917, 0.5491], ["H", "2i", 0.4351, 0.55, 0.1544], ["H", "2i", 0.4453, 0.9325, 0.8264], ["O", "2i", 0.0152, 0.5561, 0.1212], ["O", "2i", 0.0564, 0.8474, 0.338], ["O", "2i", 0.0647, 0.2057, 0.976], ["O", "2i", 0.2354, 0.0825, 0.6862], ["O", "2i", 0.3713, 0.708, 0.5643], ["O", "2i", 0.3973, 0.6882, 0.734], ["N", "2i", 0.4569, 0.6986, 0.636]], "relaxed_in": "r²SCAN+rVV10", "starting_structure": "a measured one from the Crystallography Open Database"}, "values": {"mean_charges_e": {"C": 0.24, "H": 0.07, "O": -0.96, "N": 0.38}, "charges_of_unlike_sites_e": {"C1": -0.02, "C2": 0.0, "C3": 0.42, "C4": 1.62, "C5": 1.66, "C6": 0.42, "C7": 0.0, "C8": 0.01, "C9": 0.02, "C10": 0.02, "C11": 0.0, "C12": 0.23, "C13": -0.04, "C14": -0.01, "C15": -0.01, "C16": -0.02, "C17": -0.03, "C18": 0.0, "H1": 0.06, "H2": 0.09, "H3": 0.07, "H4": 0.13, "H5": 0.06, "H6": 0.07, "H7": 0.06, "H8": 0.12, "H9": 0.07, "H10": 0.05, "H11": 0.04, "H12": 0.06, "H13": 0.14, "H14": 0.04, "H15": 0.06, "O1": -1.24, "O2": -1.14, "O3": -1.15, "O4": -1.22, "O5": -0.5, "O6": -0.49}, "mean_basin_volumes_Å3": {"C": 8.8, "H": 6.4, "O": 16.1, "N": 7.0}}, "ground_state": {"method": "r²SCAN+rVV10", "program": "our DFT code", "energy_above_hull_meV_per_atom": 431, "magnetic_order": "none"}, "notes_on_the_results": {"notes": ["The remaining notes are on the crystal's structure and ground state.", "Its volume ends 5% smaller than in the measured structure from which it began. The calculation leaves out thermal and zero-point expansion."]}, "run_times": {"this_property": ["Our DFT code, r²SCAN+rVV10 single point with Bader charges (80 atoms, 75 k-points): 1.9 min on 16 vCPUs (Intel Xeon)."]}}